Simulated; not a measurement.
{"formula": "Tl2Hg2Se2S", "space_group": "P-1", "property": "electric field gradients and quadrupole couplings", "method": {"name": "r²SCAN+rVV10", "program": "dft", "known_error": "These runs use's own PAW data, which differ from the ground state's."}, "notes": ["The gradients are for atoms at rest. Vzz is the tensor's principal value of largest size. A coupling is the size of eQVzz/h, for the isotope's tabulated quadrupole moment Q (Stone, IAEA, INDC(NDS)-0833, 2021).", "Spin–orbit coupling is left out, which can move the gradients at and beside Tl and Hg. In our tests it moved some heavy elements' by next to nothing, and Bi's in Bi₂Se₃ by over half.", "We haven't compared a gradient at Tl and Hg with measurement, so the known error doesn't cover it.", "The remaining notes are on the crystal's structure and ground state.", "Without spin–orbit coupling, a narrow gap in r²SCAN+rVV10 of a compound of Sb, Te, Hg or Tl can be too wide as well as too narrow."], "caution": "Some of these results are doubtful; see the notes after them.", "structure": {"cell": {"a": 4.374, "b": 7.005, "c": 7.669, "alpha": 59.99, "beta": 75.12, "gamma": 78.89}, "sites": [["Tl", "2i", 0.4037, 0.7709, 0.3137], ["Hg", "2i", 0.2057, 0.7182, 0.8711], ["Se", "2i", 0.2104, 0.3291, 0.2974], ["S", "1a", 0, 0, 0]], "relaxed_in": "r²SCAN+rVV10", "starting_structure": "a calculated one from the Alexandria database"}, "values": {"sites": {"Tl": {"Vzz_1e21_V_per_m2": 16.9, "asymmetry": 0.57}, "Hg": {"Vzz_1e21_V_per_m2": 27.7, "asymmetry": 0.52, "Vzz_axis": "at 74° to its shortest bond (to S)", "isotope": "201Hg", "quadrupole_coupling_size_MHz": 259, "highest_NQR_line_MHz": 135}, "Se": {"Vzz_1e21_V_per_m2": -19.6, "asymmetry": 0.86}, "S": {"Vzz_1e21_V_per_m2": 11.6, "asymmetry": 0.26, "isotope": "33S", "quadrupole_coupling_size_MHz": 19.5, "highest_NQR_line_MHz": 9.83}}}, "ground_state": {"method": "r²SCAN+rVV10", "program": "dft", "energy_above_hull_meV_per_atom": 61, "magnetic_order": "none"}, "notes_on_the_results": {"notes": ["Where the asymmetry is near 1, Vzz's sign and axis say little."]}, "run_times": {"this_property": ["r²SCAN+rVV10 single point with electric field gradients (7 atoms, 210 k-points): 18 s on 4 vCPUs (Intel Xeon)."]}}